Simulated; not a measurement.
{"formula": "CuGaTe2", "space_group": "I-42d", "property": "relaxed structure and ground state", "method": {"name": "vdW-DF-cx", "program": "VASP 6.6.1", "in_general": "The crystal is relaxed with density functional theory in VASP, a plane-wave PAW code, using vdW-DF-cx, a nonlocal van der Waals functional, with spin. DFT starts from a learned potential's guess (PET-MAD or PET-OMat) where that lies near the starting structure, and from the starting structure too where the guess goes far. A few collinear magnetic orders are tried wherever a moment survives, and the relaxation keeps the starting symmetry unless such an order lowers it. All this is at 0 K, for perfectly ordered crystals, without zero-point energy, spin–orbit coupling or a Hubbard U. VASP gives the energies, forces and stresses, and our own optimiser moves the atoms and the cell, with the stress corrected for the finite cutoff.", "caveats": ["Spin–orbit coupling, which is left out, may narrow or close this gap. In our tests on 257 tellurides, pooled over methods from PBE and r²SCAN to hybrids and G₀W₀, it took 0.2 eV off the gap in the median, and up to 0.6."]}, "structure": {"cell": {"a": 6.018, "c": 12.01}, "sites": [["Cu", "4a", 0, 0, 0], ["Ga", "4b", 0, 0, 0.5], ["Te", "8d", 0.2359, 0.25, 0.125]], "relaxed_in": "vdW-DF-cx", "starting_structure": "a calculated one from the Materials Project", "before_relaxation": {"space_group": "I-42d", "cell": {"a": 6.025, "c": 12.025}, "sites": [["Cu", "4a", 0, 0, 0], ["Ga", "4b", 0, 0, 0.5], ["Te", "8d", 0.2386, 0.25, 0.125]]}}, "values": {"volume_Å3_per_atom": 27.18, "density_g_per_cm3": 5.93, "formation_energy_eV_per_atom": -0.211, "band_gap_eV": 0.29, "least_direct_gap_eV": 0.29, "magnetic_order": "none"}, "measured": ["Measured at an unlisted temperature: a = 5.994 Å and c = 11.910 Å (Hahn et al., Zeitschrift für anorganische und allgemeine Chemie 271, 153, 1953; COD 1542204). The relaxed volume is 1.6% larger. Only the cell is compared, since that entry's coordinates are uncertain."], "notes_on_the_results": {"notes": ["Relaxed CuGaTe₂: space group I-42d, 8 atoms in the primitive cell, 27.18 Å³ per atom, 5.93 g/cm³", "Neighbours: Cu has 4 Te at 2.56 Å [CuTe₄ tetrahedron]. Ga has 4 Te at 2.65 Å [GaTe₄ tetrahedron]. Te has 2 Cu at 2.56 Å and 2 Ga at 2.65 Å.", "Formation energy: −0.211 eV per atom, from fcc Cu (space group Fm-3m), α-Ga (space group Cmce) and trigonal Te (space group P3_121).", "Magnetism: no moments survive from a start with parallel spins.", "Band gap (vdW-DF-cx): 0.29 eV, direct, at Γ. Spin–orbit coupling, which is left out, may narrow or close this gap. In our tests on 257 tellurides, pooled over methods from PBE and r²SCAN to hybrids and G₀W₀, it took 0.2 eV off the gap in the median, and up to 0.6."]}, "run_times": {"this_calculation": ["VASP, vdW-DF-cx single point, 3 runs (8 atoms): from 30 s (3×3×3 k-mesh, spin-polarised, light settings) to 42 s (5×5×5 k-mesh) on 16 vCPUs, summing to 1.9 min.", "The learned potential PET-OMat, finite-difference Hessian to precondition DFT's relaxation (8 atoms): 12 s on 4 vCPUs (Intel Xeon).", "VASP, vdW-DF-cx relaxation (8 atoms, 75 k-points, 5 steps): 2.6 min on 16 vCPUs (AMD EPYC).", "VASP, vdW-DF-cx single point with band energies (8 atoms, 5×5×5 k-mesh, bands at 86 k-points): 3.1 min on 16 vCPUs (AMD EPYC).", "Together these used 2.0 vCPU-hours."]}}